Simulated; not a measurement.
{"formula": "Ce2PBr2", "space_group": "P-3m1", "property": "relaxed structure and formation energy", "method": {"name": "r²SCAN+rVV10", "program": "dft", "known_error": "On layered crystals in our tests, it missed measured formation enthalpies by 0.08 eV per atom and volumes by 1.9% on average. Its competing phases and elements may have used any of our builds. Put on one zero, their energies agreed within 0.13 meV per atom in nine of ten, but about one magnetic run in fifty ended in another state."}, "notes": ["The hull is built from a list of measured and predicted phases of these elements, in the same method. Most of those were relaxed by a learned potential and then loosely by DFT, which in a few left the potential's cell as it was.", "The states at the Fermi level are averaged over about 0.1 eV.", "The formation energy is relative to fcc Ce, black P (measured enthalpies usually start from red P or else from white P, which lies higher) and solid Br₂.", "Our list of phases has no other structure of this formula, so none was compared.", "r²SCAN leaves the 4f electron of trivalent Ce at the Fermi level, which can make an insulator a metal. A partly filled 4f shell has several states in r²SCAN, and a calculation can end in one that is up to 0.1 eV per atom above the lowest.", "Without a U, r²SCAN+rVV10 can turn an insulating oxide or halide with moments into a metal.", "r²SCAN+rVV10 can give a metal moments that are too large, or that the real one lacks, and can choose the wrong order.", "The moment on Ce is the spin alone, without the orbital moment, which opposes the spin and is usually larger."], "caution": "Some of these results are doubtful; see the notes after them.", "values": {"formation_energy_eV_per_atom": -1.964, "energy_above_hull_meV_per_atom": 0, "cohesive_energy_eV_per_atom": 5.0, "band_gap_eV": 0.0, "states_at_fermi_level_per_eV_per_atom": 0.42, "unenhanced_sommerfeld_coefficient_mJ_per_K2_per_mol_of_atoms": 1.0, "density_g_per_cm3": 5.15, "volume_Å3_per_atom": 30.35, "magnetic_order": "ferromagnetic", "kind_of_order_is_decided_in_this_method": false, "net_moment_μB_per_formula_unit": 2.2, "dimensions_of_bonding": 2, "is_polar": false, "nearest_neighbours_Å": {"Ce–P": 2.91, "Ce–Br": 3.04}, "neighbours": {"Ce": "3 P at 2.91 Å and 3 Br at 3.04 Å [CeP₃Br₃ octahedron]", "P": "6 Ce at 2.91 Å", "Br": "3 Ce at 3.04 Å"}, "lowest_mixture_of_other_formulas": [{"formula": "Ce6P5Br", "space_group": "C2/m", "share_of_atoms": 0.423, "formation_energy_eV_per_atom": -1.758, "structure_is_from": "Alexandria"}, {"formula": "Ce2Br5", "space_group": "P2_1/m", "share_of_atoms": 0.412, "formation_energy_eV_per_atom": -2.117, "structure_is_from": "the Materials Project"}, {"formula": "Ce3PBr3", "space_group": "I4_132", "share_of_atoms": 0.165, "formation_energy_eV_per_atom": -1.858, "structure_is_from": "the Materials Project"}], "energy_above_that_mixture_meV_per_atom": -42}, "structure": {"cell": {"a": 4.188, "c": 9.991}, "sites": [["Ce", "2d", "1/3", "2/3", 0.1617], ["P", "1a", 0, 0, 0], ["Br", "2d", "1/3", "2/3", 0.6532]], "relaxed_in": "r²SCAN+rVV10", "before_relaxation": {"source": "a calculated one, made by putting other elements into a structure from the Materials Project or the Crystallography Open Database and relaxing it with the learned potential PET-OMat", "space_group": "P-3m1", "cell": {"a": 4.151, "c": 10.954}, "sites": [["Ce", "2d", "1/3", "2/3", 0.144], ["P", "1a", 0, 0, 0], ["Br", "2d", "1/3", "2/3", 0.6848]]}}, "notes_on_the_results": {"notes": ["DFT reaches this structure both by itself and after a learned potential has taken the relaxation's first steps. No distortion of lower symmetry was looked for, except any that an order of spins or orbitals brings, so the crystal may be unstable against one.", "Through its 3 P and 3 Br, Ce shares edges with 9 Ce, and corners with 3 Ce (Ce–P–Ce 180°).", "The strongest bonds, judged by their lengths, form layers, and the shortest contact between those is Br–Br at 3.90 Å.", "The magnetic order is undecided, since the lowest states are too close to rank with confidence."]}, "run_times": {"relaxation_and_ground_state": ["r²SCAN+rVV10 single point, 7 runs (5 atoms, spin-polarised): from 59 s to 2.2 min (both of those: 400 k-points, light settings) on 4 vCPUs (Intel Xeon), summing to 12 min.", "r²SCAN+rVV10 single point, 10 runs (spin-polarised, light settings): from 11 s (10 atoms, 200 k-points) to 4.8 min (20 atoms, 144 k-points) on 16 vCPUs, summing to 12 min.", "r²SCAN+rVV10 relaxation, 5 runs (spin-polarised): from 18 s (5 atoms, 144 k-points, 4 steps) to 2.8 min (5 atoms, 576 k-points, 6 steps) on 16 vCPUs, summing to 8.1 min.", "r²SCAN+rVV10 single point (5 atoms, 400 k-points, light settings): 8 s on 4 vCPUs (Intel Xeon).", "r²SCAN+rVV10 single point with band energies (5 atoms, 576 k-points, bands at 192 k-points, spin-polarised): 45 s on 16 vCPUs (Intel Xeon).", "Together these used 6.5 vCPU-hours."]}}